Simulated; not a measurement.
{"formula": "Mn3Pd4Pt", "space_group": "Cmmm", "property": "magnetic ground state among collinear orders", "method": {"name": "r²SCAN", "program": "dft", "known_error": "On metals of V to Ni other than oxides and halides in our tests, it told rightly whether a magnet has a net moment or is an antiferromagnet in 82 of 96, made strong magnets' net moments 14% too large on average, and gave moments to 13 of 22 that have no magnetic order. Its competing phases and elements may have used any of our builds. Put on one zero, their energies agreed within 0.13 meV per atom in nine of ten, but about one magnetic run in fifty ended in another state."}, "notes": ["The moments are spins alone, and a site's is that within a sphere whose radius is about 0.4 of its atom's shortest bond.", "A label such as Mn1 counts that element's sites, in the structure's order.", "The values with spin–orbit coupling rest on a further run, with no atom moved and the spins started along c. All the others leave it out.", "The polarisation is averaged over about 0.1 eV.", "Moments that are too large can reverse the polarisation's sign, as they do in iron.", "In our tests r²SCAN made most magnetic metals' net moments too large, a few by over half. A weak moment can be several times too large, and even a large one may not be real.", "r²SCAN's large moments on Mn made several metals' volumes over 5% too large in our tests."], "caution": "Some of these results are doubtful; see the notes after them.", "structure": {"cell": {"a": 7.506, "b": 7.924, "c": 3.998}, "sites": [["Mn", "2a", 0, 0, 0], ["Mn", "4j", 0, 0.2684, 0.5], ["Pd", "4e", 0.25, 0.25, 0], ["Pd", "4h", 0.2308, 0, 0.5], ["Pt", "2b", 0.5, 0, 0]], "relaxed_in": "r²SCAN", "starting_structure": "a calculated one from the Open Quantum Materials Database"}, "values": {"magnetic_order": "ferrimagnetic", "kind_of_order_is_decided_in_this_method": true, "net_moment_μB_per_formula_unit": 4.11, "magnetisation_T": 0.4, "site_moments_μB": {"Mn1": -4.16, "Mn2": 4.13, "Pt": 0.1}, "spin_polarisation_at_fermi_level_percent": 0, "with_spin_orbit": {"sizes_of_spin_moments_μB": {"Mn": 4.13}, "net_spin_moment_μB_per_formula_unit": 4.1}, "without_it_on_the_same_k_points": {"sizes_of_spin_moments_μB": {"Mn": 4.14}, "net_spin_moment_μB_per_formula_unit": 4.11}, "list_of_orders": [{"order": "the ground state's order (spins opposed in all of the Mn1–Mn2 pairs at 3.04 Å, none of the Mn2–Mn2 pairs at 3.60 Å and none at 3.66 Å)", "energy_meV_per_magnetic_atom": -62}, {"order": "spins opposed in all of the Mn1–Mn2 pairs at 3.04 Å, all of the Mn2–Mn2 pairs at 3.60 Å and half at 3.66 Å", "energy_meV_per_magnetic_atom": -35}, {"order": "spins opposed in half of the Mn1–Mn2 pairs at 3.04 Å, none of the Mn2–Mn2 pairs at 3.60 Å and all at 3.66 Å", "energy_meV_per_magnetic_atom": -22}, {"order": "parallel spins", "energy_meV_per_magnetic_atom": 0}]}, "ground_state": {"method": "r²SCAN", "program": "dft", "energy_above_hull_meV_per_atom": 27}, "notes_on_the_results": {"notes": ["By their coarse meshes of k-points, the list's energies can be several meV off.", "Spins are opposed in all of the Mn1–Mn2 pairs at 2.92 Å and in none of the Mn2–Mn2 pairs at 3.67 Å.", "This is the lowest state found from 13 collinear starts. The list's distances and energies, per Mn, are from rougher runs with fewer k-points, on the structure relaxed from parallel spins. With the two compared states relaxed and with the full k-points, this state lies 81 meV per Mn below parallel spins. The list leaves out further states, from −17.0 up."]}}